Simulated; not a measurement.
{"formula": "Sc2GeSe4", "space_group": "Fd-3m", "property": "point defect", "of": {"defect": "N on Se's site"}, "method": {"name": "HSE06 supercell at one k-point, with the atoms held where r²SCAN+rVV10 left them after a search in PBEsol, and corrected for its size", "program": "VASP 6.6.1, with our DFT code for the band gap and the permittivities, and pydefect 0.10.1 for the correction"}, "notes": ["Charges from +3 to −1 were calculated, in a supercell of 56 atoms whose images lie 11.3 Å apart. There, at one mean-value k-point, away from Γ, VASP relaxed 14 defect structures with PBEsol, and then, with r²SCAN+rVV10, the best at each charge that the defect held. A relaxation stops, often at its first step in the second functional, once it is predicted to gain under 4 meV more in the first or 8 meV in the second, and that gain is counted. One that runs out of steps may have up to 50 meV left. The size correction (after Kumagai and Oba) uses a static permittivity of 21.", "Only the nearest neighbours are listed, so longer bonds may be left out."], "caution": "Some of these results are doubtful; see the notes after them.", "structure": {"origin_choice": 2, "cell": {"a": 11.253}, "sites": [["Sc", "16c", 0, 0, 0], ["Ge", "8b", 0.375, 0.375, 0.375], ["Se", "32e", 0.2402, 0.2402, 0.2402]], "relaxed_in": "r²SCAN+rVV10", "starting_structure": "a calculated one from the Open Quantum Materials Database"}, "values": {"host_band_gap_eV": 1.25}, "ground_state": {"method": "r²SCAN+rVV10", "program": "our DFT code", "energy_above_hull_meV_per_atom": 88, "magnetic_order": "none"}, "notes_on_the_results": {"notes": ["VASP then ran HSE06 on four of the defect's structures and on the perfect cell, with the atoms held. Those are the states that were stable in r²SCAN or might become so, and the hybrid hasn't tested any other charge. The valence-band top is the perfect cell's highest level, moved by r²SCAN's step from its k-point to the true top, and the gap of 1.2 eV is HSE06's by our DFT code.", "A carrier is widely spread in the hybrid. In so small a cell its exchange with itself and the size correction then make its level too deep, so that isn't settled.", "A charge of +1 isn't counted, since its last carriers are probably the band's own, which only so small a cell holds near the defect.", "As the Fermi level rises through the gap, the defect's charge seems to go from +1 to −1. (+1/−1) isn't settled, and came out 0.19 eV above the valence-band top and 1.06 eV below the conduction-band bottom. It takes more than one electron at once, but there the charge 0 lies 0.06 eV higher, so near that a negative U isn't shown.", "Counting from the valence-band top, the study from r²SCAN+rVV10's energies, in the same gap, has (0/−1) shallow, about 0.015 eV from the valence-band top by a hydrogen-like model.", "At a charge of −1, it has 1 Ge at 1.95 Å and 3 Sc at 2.21 Å, where Se had 1 Ge at 2.63 Å and 3 Sc at 2.71 Å, and lies 0.3 Å off the site, and one Ge atom has moved 0.9 Å towards the defect's site. At a charge of +1, it has 1 Ge at 1.99 Å and 3 Sc at 2.18 Å, where Se had 1 Ge at 2.63 Å and 3 Sc at 2.71 Å, and one Ge atom has moved 0.9 Å towards the defect's site.", "At a charge of +1 a carrier has a wide orbital, which in so small a cell gains up to 0.09 eV too much by exchange with itself, so it may be bound that much less.", "The remaining notes are on the crystal's structure and ground state.", "Another structure of this formula, one built by analogy in space group Pnma, lies 16 meV per atom below the crystal.", "At its size, the gap in r²SCAN+rVV10 is typically 20 to 40% too narrow, by our tests, and can be under half the real one."], "on_the_method": {"known_error": "Only two deep acceptors' levels were checked, which were 0.06 and 0.13 eV deeper than measured."}}, "run_times": {"this_property": ["Our DFT code, r²SCAN single point, 2 runs (14 atoms): 8 s (3×3×3 k-mesh) and 10 s (5×5×5 k-mesh) on 4 vCPUs (AMD EPYC).", "Our DFT code, r²SCAN single point with band energies, 3 runs (14 atoms, 4×4×4 k-mesh): from 12 s (bands at 15 k-points) to 16 s (bands at 33 k-points) on 4 vCPUs (AMD EPYC), summing to 42 s.", "Our DFT code, HSE06 single point with band energies (14 atoms, 4×4×4 k-mesh, bands at 2 k-points): 1.9 min on 16 vCPUs (AMD EPYC).", "Our DFT code, r²SCAN single point with band energies (14 atoms, 4×4×4 k-mesh, bands at 4 k-points): 9 s on 4 vCPUs (AMD EPYC).", "Our DFT code, r²SCAN DFPT Γ-point phonons, permittivity and Born charges with their ground state (14 atoms, 4×4×4 k-mesh, 6×6×6 k-mesh for the density and further k-points of its own for the field's response): 73 s on 16 vCPUs (AMD EPYC).", "pydefect, finite-size charge corrections, 20 runs: 2 to 4 s each on 4 vCPUs, summing to 52 s.", "Its runs, timed or not, include those on the perfect crystal, and the semilocal search for the defect's structures."]}}